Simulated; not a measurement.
{"formula": "NaFe3Cl12", "space_group": "R3c", "property": "electric field gradients and quadrupole couplings", "method": {"name": "r²SCAN+U+rVV10 (U = 2.5 eV on Fe)", "program": "dft", "known_error": "In our tests on 74 crystals, none a known magnet or with a U, 83 quadrupole couplings lay typically 10% from the measured ones, but small ones can be far off, and in four salts with nearly degenerate d orbitals Fe's Mössbauer splittings were mostly 1.6 to 3 times too large."}, "notes": ["The gradients are for atoms at rest. Vzz is the tensor's principal value of largest size. A coupling is the size of eQVzz/h, for the isotope's tabulated quadrupole moment Q (Stone, IAEA, INDC(NDS)-0833, 2021). A site's number counts its element's sites in the structure's order.", "The gradients are those of the magnetic state, whose order, uneven filling of the orbitals or slight distortion can give a site a gradient or an asymmetry that the structure's symmetry forbids. Where it makes a site's atoms differ, the largest is given. An NQR line leaves out the hyperfine field of that order, which would split it.", "The remaining notes are on the crystal's structure and ground state.", "r²SCAN+U+rVV10 can choose the wrong magnetic order, or give one to a crystal that really has none."], "caution": "Some of these results are doubtful; see the notes after them.", "values": {"sites": {"Na": {"Vzz_1e21_V_per_m2": -0.44, "asymmetry": 0.0, "isotope": "23Na", "quadrupole_coupling_size_MHz": 1.11, "highest_NQR_line_MHz": 0.555}, "Fe": {"Vzz_1e21_V_per_m2": 2.21, "asymmetry": 0.83}, "Cl1": {"Vzz_1e21_V_per_m2": 9.13, "asymmetry": 0.55, "Vzz_axis": "towards a neighbouring Fe", "isotope": "35Cl", "quadrupole_coupling_size_MHz": 18.0, "highest_NQR_line_MHz": 9.47}, "Cl2": {"Vzz_1e21_V_per_m2": 12.6, "asymmetry": 0.25, "Vzz_axis": "at 13° to its shortest bond (to Fe)", "isotope": "35Cl", "quadrupole_coupling_size_MHz": 24.8, "highest_NQR_line_MHz": 12.6}, "Cl3": {"Vzz_1e21_V_per_m2": 17.2, "asymmetry": 0.2, "Vzz_axis": "at 15° to its shortest bond (to Fe)", "isotope": "35Cl", "quadrupole_coupling_size_MHz": 34.0, "highest_NQR_line_MHz": 17.1}, "Cl4": {"Vzz_1e21_V_per_m2": -9.8, "asymmetry": 0.62, "Vzz_axis": "at 89° to its shortest bond (to Fe)", "isotope": "35Cl", "quadrupole_coupling_size_MHz": 19.4, "highest_NQR_line_MHz": 10.3}}}, "structure": {"cell": {"a": 10.077, "c": 31.392}, "sites": [["Na", "6a", 0, 0, 0], ["Fe", "18b", 0.0147, 0.306, 0.1101], ["Cl", "18b", 0.084, 0.5197, 0.7199], ["Cl", "18b", 0.0758, 0.5125, 0.8338], ["Cl", "18b", 0.0894, 0.5638, 0.4518], ["Cl", "18b", 0.1002, 0.5546, 0.1029]], "relaxed_in": "r²SCAN+U+rVV10 (U = 2.5 eV on Fe)", "starting_structure": "a calculated one from the Alexandria database"}, "ground_state": {"method": "r²SCAN+U+rVV10", "program": "dft", "energy_above_hull_meV_per_atom": 164, "magnetic_order": "ferromagnetic"}, "notes_on_the_results": {"notes": ["By Löwdin's projections, Cl2's p orbital along the axis of Vzz holds 1.67 electrons, and the two across it 1.88 each on average; Cl3's p orbital along the axis of Vzz holds 1.60 electrons, and the two across it 1.88 each on average; Cl4's p orbital along the axis of Vzz holds 1.92 electrons, and the two across it 1.76 each on average. These counts move charge from anions to cations, so they compare only between sites with like neighbours, and to about 0.03 electron. In our tests such counts followed large changes of a gradient, but not always those of about 10%.", "At Na and Fe, a coarser mesh of k-points may change the gradient by up to a quarter, or by 0.04 × 10²¹ V/m² where it is small.", "Where the asymmetry is near 1, Vzz's sign and axis say little.", "The remaining notes are on the crystal's structure and ground state.", "The crystal's relaxation moved far from the starting structure.", "The electrons with a U may settle in several states, and this is the lowest that a search found in this cell.", "The ground state's Fermi level lies about 0.3 eV below a gap of about 2.2 eV, with 4 holes between them for every 32 atoms.", "The crystal comes out as a metal with its U, which suits insulators: a U favours moments, and an order of charges or orbitals that would open a gap can be missed."]}, "run_times": {"this_property": ["r²SCAN+U+rVV10 single point with electric field gradients, 2 runs (32 atoms, spin-polarised): 4.3 min (4×4×4 k-mesh) and 5.5 min (100 k-points) on 16 vCPUs (Intel Xeon).", "r²SCAN+U+rVV10 single point (32 atoms, 100 k-points, spin-polarised): 4.2 min on 16 vCPUs (Intel Xeon).", "Together these used 3.8 vCPU-hours."]}}